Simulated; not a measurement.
{"formula": "Ca3Mn2O7", "space_group": "Cmcm", "property": "magnetic ground state among collinear orders", "method": {"name": "r²SCAN+U (U = 1.7 eV on Mn)", "program": "dft", "known_error": "On oxides and halides with a U in our tests, it told rightly whether a magnet has a net moment or is an antiferromagnet in 158 of 184, missed measured ordered moments by 0.3 μB on average, and gave an order to 10 of 11 that really have none. Its competing phases and elements may have used any of our builds. Put on one zero, their energies agreed within 0.13 meV per atom in nine of ten, but about one magnetic run in fifty ended in another state."}, "notes": ["The moments are spins alone, and a site's is that within a sphere whose radius is about 0.4 of its atom's shortest bond.", "In our tests on oxides, the gap in r²SCAN with a U missed measured ones by 0.5 eV on average, and was about as often too wide as too narrow."], "caution": "Some of these results are doubtful; see the notes after them.", "values": {"magnetic_order": "antiferromagnetic", "kind_of_order_is_decided_in_this_method": true, "net_moment_μB_per_formula_unit": 0.0, "site_moments_μB": {"Mn": [2.51, -2.51]}, "list_of_orders": [{"order": "the ground state's order (spins opposed in all of the Mn–Mn pairs at 3.73 Å, all at 3.75 Å, all at 6.34 Å and none at 6.36 Å)", "energy_meV_per_magnetic_atom": -35}, {"order": "spins opposed in all of the Mn–Mn pairs at 3.73 Å, all at 3.75 Å, none at 6.34 Å and all at 6.36 Å", "energy_meV_per_magnetic_atom": -34}, {"order": "spins opposed in all of the Mn–Mn pairs at 3.73 Å, 2/3 at 3.75 Å, all at 6.34 Å and none at 6.36 Å", "energy_meV_per_magnetic_atom": -33}, {"order": "spins opposed in all of the Mn–Mn pairs at 3.73 Å, 2/3 at 3.75 Å, none at 6.34 Å and all at 6.36 Å", "energy_meV_per_magnetic_atom": -32}, {"order": "parallel spins", "energy_meV_per_magnetic_atom": 0}]}, "structure": {"cell": {"a": 19.068, "b": 5.318, "c": 5.237}, "sites": [["Ca", "4c", 0, 0.2447, 0.25], ["Ca", "8g", 0.1854, 0.2387, 0.25], ["Mn", "8g", 0.0986, 0.7482, 0.25], ["O", "4c", 0, 0.683, 0.25], ["O", "8e", 0.0849, 0, 0], ["O", "8e", 0.3886, 0, 0], ["O", "8g", 0.1964, 0.7999, 0.25]], "relaxed_in": "r²SCAN+U (U = 1.7 eV on Mn)", "starting_structure": "a calculated one from the Materials Project"}, "ground_state": {"method": "r²SCAN+U", "program": "dft", "energy_above_hull_meV_per_atom": 10}, "notes_on_the_results": {"notes": ["By their coarse meshes of k-points, the list's energies can be several meV off.", "Spins are opposed in all of the Mn–Mn pairs at 3.72 Å and in all at 3.75 Å. The spins form alternating (210) layers, 2.3 Å apart. The pairs that O bridges at over 140° are Mn–O–Mn at 3.72 to 3.76 Å (159 to 165°), all opposed.", "This is the lowest state found from 20 collinear starts. The list's distances and energies, per Mn, are from rougher runs with fewer k-points, on the structure relaxed from parallel spins. With the two compared states relaxed and with the full k-points, this state lies 38 meV per Mn below parallel spins. The list leaves out further states, from −26 up."]}}